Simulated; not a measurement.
{"formula": "Y8BiAs3Te4", "space_group": "R-3m", "property": "orbital make-up of the electronic states", "method": {"name": "r²SCAN+rVV10, with Löwdin's projections of the states", "program": "our DFT code", "known_error": "In our tests on 61 crystals, our DFT code and VASP agreed within 0.05 eV on a centre and 1 point on a share nine times in ten, but another choice of orbitals often changes a share by 10 to 60% of itself, and typically moves a centre by 0.1 eV, or by 0.3 for an early metal's d and 0.7 for a metal's p."}, "notes": ["Our DFT code projects the states on free atoms' orbitals, made orthogonal by Löwdin's method, and our own script averages over energy, so counts and shares are approximate.", "A shell's centre is the mean energy of the middle 80% of its filled states, over all its element's atoms, and its marks are the means around their 10% and 90% points. Its count includes its share of the bonds, so a formally empty shell has one too.", "Energies are from the Fermi level, and states are counted down to −17 eV. A shell may have gaps between its marks, so its centre is a mean and needn't be a level. Weight in a distant band can pull a mark far out, and the centre too.", "Densities of states are of both spins, and are converged to about 5%, except beside narrow peaks and in dips. Those at the Fermi level are averaged over about 0.1 eV, so beside a steep edge they take in its tail.", "The rest of the states lies in shells that aren't named, such as most elements' outer s, or in no orbital, as between the atoms. Most metals' empty p shells aren't projected on, so their neighbours' counts and shares take in part of that weight.", "The d shell of Y is wide enough to take in part of the neighbours' states, so its weight in the filled states and at the Fermi level can be too high.", "These states are calculated without spin–orbit coupling, which would split Bi 6p and Te 5p."], "structure": {"cell": {"a": 8.492, "c": 21.184}, "sites": [["Y", "6c", 0, 0, 0.2611], ["Y", "18h", 0.1589, 0.8411, 0.5916], ["Bi", "3a", 0, 0, 0], ["As", "9e", 0.5, 0, 0], ["Te", "3b", 0, 0, 0.5], ["Te", "9d", 0.5, 0, 0.5]], "relaxed_in": "r²SCAN+rVV10", "starting_structure": "a calculated one from the Alexandria database"}, "values": {"filled_shells": {"Y 4d": {"electrons_per_atom": 2.1, "centre_eV": null, "lower_mark_eV": null, "upper_mark_eV": -0.4}, "Bi 6s": {"electrons_per_atom": 1.5, "centre_eV": -11.59, "lower_mark_eV": -11.8, "upper_mark_eV": -11.1}, "Bi 6p": {"electrons_per_atom": 3.8, "centre_eV": -2.94, "lower_mark_eV": -4.7, "upper_mark_eV": -2.1}, "As 4s": {"electrons_per_atom": 1.5, "centre_eV": -11.42, "lower_mark_eV": -11.6, "upper_mark_eV": -11.2}, "As 4p": {"electrons_per_atom": 4.0, "centre_eV": -3.37, "lower_mark_eV": -4.7, "upper_mark_eV": -2.6}, "Te 5s": {"electrons_per_atom": 1.6, "centre_eV": -12.52, "lower_mark_eV": -13.0, "upper_mark_eV": -12.0}, "Te 5p": {"electrons_per_atom": 4.6, "centre_eV": -4.18, "lower_mark_eV": -5.4, "upper_mark_eV": -2.8}}, "states_at_the_fermi_level_per_eV_per_atom": 0.37, "mean_states_per_eV_per_atom_in_ranges_from_the_fermi_level": {"−1.5 to 0 eV": 0.17, "−0.3 to 0 eV": 0.36, "0 to 0.3 eV": 0.37, "0 to 1.5 eV": 0.55}, "shares_at_the_fermi_level_percent": {"Y 4d": 84, "Te 5p": 6, "As 4p": 3, "Bi 6p": 2, "the rest": 5}, "states_at_the_fermi_level_per_eV_per_atom_of_its_element": {"Y 4d": 0.62, "Bi 6s": 0.003, "Bi 6p": 0.094, "As 4s": 0.005, "As 4p": 0.054, "Te 5s": 0.003, "Te 5p": 0.081}}, "ground_state": {"method": "r²SCAN+rVV10", "program": "our DFT code", "energy_above_hull_meV_per_atom": 27, "magnetic_order": "none"}, "notes_on_the_results": {"notes": ["Part of Y 4d lies far down, among the s bands, which pull its lower mark down to −9.2 eV, and can pull its centre too, which comes out at −3.37 eV, so neither is given as a value.", "Within 1.5 eV of the Fermi level the density of states, per eV and atom and averaged over about 0.1 eV, is highest (0.88) at the upper end of that range. Within 1.5 eV of the Fermi level it is lowest (0.011) at −1.40 eV."]}, "run_times": {"this_property": ["Our DFT code, r²SCAN+rVV10 single point with density of states (16 atoms, 5×5×5 k-mesh, 10×10×10 k-mesh for the density of states): 43 s on 16 vCPUs (AMD EPYC)."]}}